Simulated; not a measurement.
{"formula": "Au10In3", "space_group": "P6_3/m", "property": "optical response and colour of a metal", "method": {"name": "r²SCAN", "program": "dft", "known_error": "In our tests on 21 metals, its reflectance near 633 nm missed the measured one by 4 percentage points in the median, but by 19 to 28 in copper, TiN and AuAl₂, and in an earlier test by 38 in VN."}, "notes": ["The spectrum is that of independent particles, without local fields or spin–orbit coupling. The free electrons' damping isn't calculated, but taken as 0.1 eV. The transitions between bands are smeared by 0.1 eV, and their lifetimes, which would smooth peaks and dips, are left out.", "A reflectance is a flat surface's at normal incidence, and the colour is that of its mirror reflection in daylight. They and ε are means over polarisations. The film is free-standing and has that mean ε, and the sunlight is AM1.5G. The sphere is far smaller than the wavelength, and a value for a range is a mean over photon energy.", "r²SCAN puts the filled d bands of Au too high, so any transitions from them begin too low, in a true metal by some tenths of an eV.", "The lowest plasmon is taken as the first energy at which ε₁ rises through zero with an ε₂ under 2, or under 5 if that zero is sharp."], "structure": {"cell": {"a": 10.635, "c": 4.849}, "sites": [["Au", "2c", "1/3", "2/3", 0.25], ["Au", "6h", 0.0239, 0.4347, 0.25], ["Au", "6h", 0.1781, 0.0506, 0.25], ["Au", "6h", 0.4856, 0.2783, 0.25], ["In", "6h", 0.1038, 0.7411, 0.25]], "relaxed_in": "r²SCAN", "starting_structure": "a measured one from the Crystallography Open Database"}, "values": {"unscreened_plasma_energy_of_free_electrons_eV": 7.08, "least_unscreened_plasma_energy_over_polarisations_eV": 6.1, "polarisation_of_plasmon_and_onset": "along c", "lowest_plasmon_eV": null, "interband_onset_eV": null, "reflectance_percent": {"450 nm": 62, "550 nm": 61, "633 nm": 75, "650 nm": 78}, "permittivity_at_633_nm": {"ε1": -12, "ε2": 8.3}, "interband_ε2": {"0.5 eV": 77, "0.75 eV": 68, "1 eV": 29, "1.25 eV": 17, "1.5 eV": 11, "2 eV": 8.0, "3 eV": 8.6, "5 eV": 4.2}, "plasmonic_quality_−ε1/ε2_at_633_nm": 1.5, "colour_CIELAB": {"L*": 84, "a*": 6, "b*": 2, "C*": 6}, "sunlight_absorbed_by_an_opaque_piece_percent": 22, "daylight_through_a_10_nm_film_percent": 34, "width_of_hyperbolic_range_eV": 0.0, "absorption_of_a_small_sphere_in_water_um2_per_um3": {"400 to 700 nm": 21, "700 to 1350 nm": 1.9}, "mean_interband_ε2_from_800_to_2500_nm": 38}, "ground_state": {"method": "r²SCAN", "program": "dft", "energy_above_hull_meV_per_atom": 0, "magnetic_order": "none"}, "notes_on_the_results": {"notes": ["The free electrons' plasma energy is 7.08 eV (6.1 across c and 8.7 along c). The plasmon is given for light polarised along c, where the crystal conducts best. That polarisation's ε₁ first rises through zero at 5.07 eV, but with an ε₂ of 4.0 that is too damped to count as a plasmon. With such a loss a zero counts only if its width is under a fifth of its energy, and this one's width is 3.53 eV. That polarisation has no plasmon up to 21 eV.", "Up to 8 eV, the mean ε₂ of the transitions between bands has a local peak of 12 at 2.5 eV. For light polarised along c, the ε₂ of the transitions between bands is already over 1 at 0.3 eV, the lowest energy that is looked at, so no onset is given.", "At 633 nm, depending on the polarisation, it reflects 72% across c and 79% along c, a contrast of 7 points.", "Between 0.5 and 5 eV, a small sphere of it in water absorbs with its most prominent peak at 4.47 eV, where its cross-section for each volume is 92 μm² per μm³ and ε is −1.5 + 4.2i for the polarisation that absorbs most. The sphere's plasmon needs ε₁ near −3.5 and a small ε₂.", "From 6.73 eV to 6.86 eV, ε₁ is negative for one polarisation and positive for another, and that is the widest of several such stretches. But to count as hyperbolic it has to be larger in size than ε₂ in both, and no such range is 0.05 eV wide. Within that stretch it comes nearest at 6.76 eV, where ε is −0.03 + 4.9i across c and 0.03 + 4.5i along c."]}, "run_times": {"this_property": ["r²SCAN single point with independent-particle optics (26 atoms, 144 k-points, 138 empty bands): 2.3 h on 16 vCPUs (AMD EPYC)."]}}